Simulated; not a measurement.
{"material": "ReO₃ on Si(001)", "family": "metallic compounds on silicon and germanium", "design": {"semiconductor": "Si", "face": "(001)", "contact": "ReO3"}, "name": "ReO₃ on Si(001)", "semiconductor": "Si", "semiconductor_face": "(001)", "contact": "ReO3", "contact_structure": "relaxed from COD 1010031", "contact_space_group": "Pm-3m", "spin": "none, so any magnetic order is left out", "terminating_element": null, "segregated_element": null, "method": "Periodic cells of alternating semiconductor and contact, each with two interfaces and its own orientation of the contact, which takes the strain. The learned potential PET-MAD chose each cell's endings and arrangement. Our DFT code then relaxed all but the semiconductor's middle in r²SCAN (PAW, 480 eV). A barrier joins r²SCAN's Fermi level to the bulk's HSE06 band edges through the electrostatic potential in that middle, with spin–orbit coupling in the valence edge. It and the interface energy are means of the cell's two interfaces. The interface energy is against the bulk semiconductor and the strained contact, whose strain energy is the learned potential's, at the chemical potentials given, and against the pure element for any added atoms. A relaxation has settled once its forces are under 0.12 eV/Å and the next step promises under 0.03 eV, or once they are under 0.35 eV/Å and two steps have gained under 0.03 eV.", "check_against_measurements": {"summary": "This method failed its comparison with measurements on such contacts. Against published barriers of 12 compound contacts on Si and Ge, half of them sputtered nitrides and most with one reading, it was 0.30 eV off (root mean square). The difference between two contacts was 0.36 eV off, which is worse than the 0.26 eV of predicting none, and had the right sign in only 7 of 18 pairs that differ by 0.2 eV or more. Three of the nitrides, including the worst miss, had an amorphous layer at the interface, which the calculation lacks, but it fails without them too. SiGe and interface energies are unchecked. So these values are this method's, and aren't known to be a real contact's.", "properties": {}}, "notes": ["every interface is clean and at 0 K; the search lets the outer 3 to 4 Å of each crystal mix, which for a reactive metal can take up most or all of the contact, as that may be only 11 Å thick", "the search is short and can miss the lowest arrangement, and the barriers have no image lowering or band bending", "the k-mesh is shifted to leave out the zone's centre, so states at a band's very edge aren't sampled; a negative barrier means that the Fermi level lies in the band, and its size is rough", "VASP supplied the band edges' small steps from the k-mesh to the true extrema, and the spin–orbit shift"], "caution": "Some of these results are doubtful; see the notes after them.", "electron_barrier_eV": 0.35, "hole_barrier_eV": 0.77, "hse06_band_gap_eV": 1.12, "interface_energy_J_per_m2": -3.36, "values_are": "means over the cells", "cells_without_a_result": 0, "barrier_standard_error_eV": 0.21, "barrier_standard_error_is": "from the difference between a cell's two interfaces", "chemical_potentials_against_the_elements_eV": {"Si": 0.0, "Re": -3.53, "O": -1.18}, "cells": [{"contact_face": "(111)", "contact_strains_percent": [2.7, -1.2], "area_angstrom2": 74.0, "formula": "O67Re18Si98", "electron_barrier_eV": 0.35, "hole_barrier_eV": 0.77, "interface_energy_J_per_m2": -3.36, "rough_electron_barriers_at_the_semiconductors_upper_and_lower_faces_from_the_field_in_its_middle_eV": [0.14, 0.57], "k_mesh": [6, 2, 1], "largest_force_eV_per_angstrom": 0.211, "relaxation_settled": true, "thickest_mixed_layer_angstrom": 2.7, "contact_atoms": 85, "contact_atoms_over_3.6_angstrom_from_the_semiconductors": 49, "structure_from_the_learned_potential": {"lattice_angstrom": [[3.846, 3.846, 0.0], [-11.539, 7.693, 0.0], [-0.985, 0.781, 40.942]], "species": ["Re", "Re", "Re", "O", "O", "O", "O", "O", "O", "O", "O", "O", "Re", "Re", "Re", "O", "O", "O", "O", "O", "O", "O", "Si", "O", "Si", "Si", "Si", "Si", "O", "O", "Si", "Si", "Si", "Si", "Si", "O", "Si", "Si", "Si", "Si", "Si", "Si", "Si", "Si", "Si", "Si", "Si", "Si", "Si", "Si", "Si", "Si", "Si", "Si", "Si", "Si", "Si", "Si", "Si", "Si", "Si", "Si", "Si", "Si", "Si", "Si", "Si", "Si", "Si", "Si", "Si", "Si", "Si", "Si", "Si", "Si", "Si", "Si", "Si", "Si", "Si", "Si", "Si", "Si", "Si", "Si", "Si", "Si", "Si", "Si", "Si", "Si", "Si", "Si", "Si", "Si", "Si", "Si", "Si", "Si", "Si", "Si", "Si", "Si", "Si", "Si", "Si", "Si", "Si", "Si", "Si", "Si", "Si", "Si", "Si", "Si", "Si", "Si", "O", "Si", "O", "Si", "Si", "Si", "O", "O", "O", "Si", "O", "O", "O", "O", "Si", "O", "O", "Re", "Re", "Re", "O", "O", "O", "O", "O", "O", "O", "O", "O", "Re", "Re", "Re", "O", "O", "O", "O", "O", "O", "O", "O", "O", "Re", "Re", "Re", "O", "O", "O", "O", "O", "O", "O", "O", "O", "Re", "Re", "Re", "O", "O", "O", "O", "O", "O", "O", "O", "O"], "cartesian_positions_angstrom": [[-2.028, 5.645, -17.97], [-0.825, 0.559, -17.957], [-7.164, 7.053, -17.867], [-5.678, 7.689, -16.879], [-2.618, 4.157, -16.973], [0.641, 1.276, -16.923], [-8.342, 8.222, -16.951], [-1.991, 1.647, -16.928], [-3.236, 6.768, -16.938], [-0.71, 6.091, -16.574], [2.88, 3.084, -16.435], [-7.585, 5.665, -16.378], [-9.486, 9.257, -15.94], [-4.135, 7.849, -15.872], [-3.012, 2.756, -15.879], [-3.657, 4.14, -14.672], [1.021, 2.62, -14.635], [-9.479, 7.869, -14.643], [-5.2, 7.065, -14.485], [-2.718, 7.793, -14.521], [0.84, 5.33, -14.43], [-1.282, 3.796, -14.109], [0.362, 3.871, -13.883], [-6.208, 9.294, -13.792], [-2.616, 4.598, -13.483], [-10.135, 7.032, -13.431], [-5.841, 7.79, -13.168], [-2.29, 7.067, -13.104], [-7.781, 11.342, -13.004], [-9.213, 7.302, -12.14], [-4.066, 3.782, -11.788], [-7.627, 7.236, -11.76], [0.774, 3.88, -11.561], [-4.035, 7.589, -11.601], [3.182, 3.941, -11.455], [-7.31, 8.695, -11.111], [0.054, 5.78, -10.347], [0.033, 2.017, -10.291], [-3.995, 5.645, -10.295], [-7.654, 5.578, -10.154], [-7.693, 9.872, -10.035], [-1.948, 5.72, -9.002], [-1.908, 2.027, -8.906], [1.874, 1.882, -8.803], [-5.727, 9.694, -8.772], [-5.771, 5.714, -8.794], [1.914, 3.889, -7.538], [-1.922, 3.89, -7.504], [-1.923, 7.611, -7.513], [-5.777, 7.695, -7.492], [-9.593, 7.717, -7.391], [3.82, 3.848, -6.121], [-3.842, 7.68, -6.135], [-7.663, 7.701, -6.089], [0.004, 3.862, -6.139], [-3.849, 3.837, -6.136], [0.0, 1.923, -4.76], [-7.693, 5.77, -4.76], [-7.693, 9.616, -4.76], [0.0, 5.77, -4.76], [-3.846, 5.77, -4.76], [-5.77, 9.616, -3.4], [-1.923, 5.77, -3.4], [-5.77, 5.77, -3.4], [1.923, 1.923, -3.4], [-1.923, 1.923, -3.4], [-9.616, 7.693, -2.04], [-1.923, 7.693, -2.04], [-5.77, 7.693, -2.04], [1.923, 3.846, -2.04], [-1.923, 3.846, -2.04], [-3.846, 7.693, -0.68], [0.0, 3.846, -0.68], [-3.846, 3.846, -0.68], [-7.693, 7.693, -0.68], [3.846, 3.846, -0.68], [-7.693, 5.77, 0.68], [0.0, 5.77, 0.68], [-3.846, 5.77, 0.68], [-7.693, 9.616, 0.68], [0.0, 1.923, 0.68], [-1.923, 5.77, 2.04], [1.923, 1.923, 2.04], [-1.923, 1.923, 2.04], [-5.77, 5.77, 2.04], [-5.77, 9.616, 2.04], [-1.923, 7.693, 3.4], [1.923, 3.846, 3.4], [-1.923, 3.846, 3.4], [-5.77, 7.693, 3.4], [-9.616, 7.693, 3.4], [0.0, 3.846, 4.76], [-7.693, 7.693, 4.76], [3.846, 3.846, 4.76], [-3.846, 3.846, 4.76], [-3.846, 7.693, 4.76], [-0.054, 5.772, 6.13], [-7.648, 9.612, 6.11], [0.012, 1.928, 6.091], [-3.882, 5.773, 6.15], [-7.666, 5.76, 6.127], [-1.93, 1.93, 7.403], [-9.586, 9.604, 7.422], [-5.722, 9.566, 7.489], [-1.985, 5.808, 7.542], [-5.793, 5.755, 7.564], [1.976, 3.854, 8.736], [-9.553, 7.683, 8.772], [-2.02, 3.81, 8.797], [-5.773, 7.683, 8.936], [-2.023, 7.704, 9.0], [-0.006, 3.83, 9.973], [-11.464, 7.706, 10.077], [-7.727, 7.913, 10.253], [-3.893, 3.68, 10.282], [-3.945, 7.722, 10.431], [0.297, 1.955, 11.226], [0.095, 5.523, 11.498], [-3.697, 4.742, 11.5], [-7.42, 9.8, 11.577], [-7.707, 6.931, 11.567], [-8.218, 5.487, 12.063], [-1.667, 2.0, 12.354], [-3.884, 6.196, 12.218], [-5.997, 9.461, 12.324], [-0.75, 5.363, 12.965], [-8.377, 10.025, 12.992], [1.536, 1.911, 13.148], [-5.227, 6.386, 13.118], [-1.755, 3.028, 13.566], [-10.166, 8.052, 13.534], [-7.535, 5.056, 13.444], [-1.979, 6.345, 13.617], [-5.111, 3.912, 13.812], [0.893, 2.971, 14.146], [-6.01, 5.455, 14.631], [-0.608, 4.069, 14.773], [-7.187, 10.704, 14.812], [-2.029, 5.489, 15.074], [3.192, 4.219, 15.424], [-7.025, 6.753, 15.43], [-7.838, 9.224, 15.622], [-4.568, 5.963, 15.672], [0.642, 5.012, 15.706], [-9.653, 7.137, 15.907], [-2.794, 8.02, 15.828], [-1.109, 2.937, 16.055], [-8.018, 7.646, 16.765], [-3.051, 6.378, 16.754], [-1.657, 1.285, 16.832], [-8.201, 6.088, 17.797], [-3.342, 4.721, 17.553], [1.713, 3.452, 17.542], [-9.012, 8.652, 17.999], [-4.009, 7.277, 18.029], [-2.674, 2.205, 18.072], [-6.433, 8.197, 17.584], [-1.432, 6.649, 17.661], [-0.073, 1.398, 17.848], [-5.108, 8.558, 18.869], [-3.877, 3.415, 18.826], [1.35, 2.126, 18.852], [-5.847, 7.169, 19.916], [-0.469, 5.898, 20.049], [-10.584, 8.514, 20.154], [-6.226, 9.795, 19.719], [-5.062, 4.612, 19.658], [0.126, 3.303, 19.675], [-7.618, 5.095, 20.125], [-2.471, 4.082, 19.887], [-8.777, 10.537, 19.865], [-6.022, 5.611, 20.956], [-0.902, 4.273, 20.892], [-7.25, 10.74, 20.967], [-2.36, 7.915, 22.037], [-1.442, 2.678, 21.766], [-7.76, 9.123, 21.805], [-6.998, 6.588, 22.251], [-1.832, 5.299, 22.147], [3.233, 4.014, 22.178], [-4.385, 6.082, 21.764], [0.626, 4.442, 22.039], [-9.601, 7.103, 22.119]]}, "structure_relaxed_in_r2scan": {"lattice_angstrom": [[3.846, 3.846, 0.0], [-11.539, 7.693, 0.0], [-0.972, 0.725, 41.053]], "species": ["Re", "Re", "Re", "O", "O", "O", "O", "O", "O", "O", "O", "O", "Re", "Re", "Re", "O", "O", "O", "O", "O", "O", "O", "Si", "O", "Si", "Si", "Si", "Si", "O", "O", "Si", "Si", "Si", "Si", "Si", "O", "Si", "Si", "Si", "Si", "Si", "Si", "Si", "Si", "Si", "Si", "Si", "Si", "Si", "Si", "Si", "Si", "Si", "Si", "Si", "Si", "Si", "Si", "Si", "Si", "Si", "Si", "Si", "Si", "Si", "Si", "Si", "Si", "Si", "Si", "Si", "Si", "Si", "Si", "Si", "Si", "Si", "Si", "Si", "Si", "Si", "Si", "Si", "Si", "Si", "Si", "Si", "Si", "Si", "Si", "Si", "Si", "Si", "Si", "Si", "Si", "Si", "Si", "Si", "Si", "Si", "Si", "Si", "Si", "Si", "Si", "Si", "Si", "Si", "Si", "Si", "Si", "Si", "Si", "Si", "Si", "Si", "Si", "O", "Si", "O", "Si", "Si", "Si", "O", "O", "O", "Si", "O", "O", "O", "O", "Si", "O", "O", "Re", "Re", "Re", "O", "O", "O", "O", "O", "O", "O", "O", "O", "Re", "Re", "Re", "O", "O", "O", "O", "O", "O", "O", "O", "O", "Re", "Re", "Re", "O", "O", "O", "O", "O", "O", "O", "O", "O", "Re", "Re", "Re", "O", "O", "O", "O", "O", "O", "O", "O", "O"], "cartesian_positions_angstrom": [[-2.065, 5.694, -18.017], [-0.819, 0.614, -17.998], [-7.166, 7.086, -17.873], [-5.65, 7.656, -16.857], [-2.611, 4.17, -17.004], [0.635, 1.137, -16.838], [-8.307, 8.208, -16.821], [-1.932, 1.724, -16.859], [-3.225, 6.742, -16.852], [-0.695, 6.108, -16.628], [2.604, 3.031, -16.762], [-7.553, 5.619, -16.471], [-9.495, 9.242, -15.907], [-4.133, 7.858, -15.853], [-3.028, 2.789, -15.915], [-3.626, 4.175, -14.696], [1.119, 2.686, -14.593], [-9.598, 7.839, -14.609], [-5.184, 7.014, -14.46], [-2.732, 7.88, -14.466], [0.806, 5.382, -14.428], [-1.258, 3.791, -14.075], [0.386, 3.918, -13.855], [-6.209, 9.251, -13.777], [-2.599, 4.612, -13.489], [-10.161, 6.981, -13.386], [-5.831, 7.751, -13.158], [-2.304, 7.086, -13.082], [-7.812, 11.264, -12.945], [-9.23, 7.266, -12.108], [-4.064, 3.78, -11.794], [-7.641, 7.246, -11.741], [0.773, 3.885, -11.536], [-4.041, 7.587, -11.56], [3.166, 3.929, -11.413], [-7.345, 8.731, -11.152], [0.054, 5.783, -10.338], [0.037, 2.01, -10.28], [-3.998, 5.63, -10.285], [-7.658, 5.59, -10.136], [-7.705, 9.857, -10.011], [-1.948, 5.72, -9.002], [-1.908, 2.027, -8.897], [1.874, 1.863, -8.789], [-5.737, 9.682, -8.765], [-5.772, 5.708, -8.784], [1.917, 3.887, -7.546], [-1.918, 3.889, -7.498], [-1.923, 7.608, -7.51], [-5.78, 7.69, -7.486], [-9.601, 7.704, -7.379], [3.812, 3.844, -6.118], [-3.844, 7.678, -6.135], [-7.666, 7.7, -6.086], [0.011, 3.864, -6.14], [-3.847, 3.836, -6.134], [0.0, 1.923, -4.76], [-7.693, 5.77, -4.76], [-7.693, 9.616, -4.76], [0.0, 5.77, -4.76], [-3.846, 5.77, -4.76], [-5.77, 9.616, -3.4], [-1.923, 5.77, -3.4], [-5.77, 5.77, -3.4], [1.923, 1.923, -3.4], [-1.923, 1.923, -3.4], [-9.616, 7.693, -2.04], [-1.923, 7.693, -2.04], [-5.77, 7.693, -2.04], [1.923, 3.846, -2.04], [-1.923, 3.846, -2.04], [-3.846, 7.693, -0.68], [0.0, 3.846, -0.68], [-3.846, 3.846, -0.68], [-7.693, 7.693, -0.68], [3.846, 3.846, -0.68], [-7.693, 5.77, 0.68], [0.0, 5.77, 0.68], [-3.846, 5.77, 0.68], [-7.693, 9.616, 0.68], [0.0, 1.923, 0.68], [-1.923, 5.77, 2.04], [1.923, 1.923, 2.04], [-1.923, 1.923, 2.04], [-5.77, 5.77, 2.04], [-5.77, 9.616, 2.04], [-1.923, 7.693, 3.4], [1.923, 3.846, 3.4], [-1.923, 3.846, 3.4], [-5.77, 7.693, 3.4], [-9.616, 7.693, 3.4], [0.0, 3.846, 4.76], [-7.693, 7.693, 4.76], [3.846, 3.846, 4.76], [-3.846, 3.846, 4.76], [-3.846, 7.693, 4.76], [-0.052, 5.771, 6.13], [-7.651, 9.612, 6.106], [0.016, 1.929, 6.086], [-3.876, 5.774, 6.147], [-7.667, 5.76, 6.124], [-1.923, 1.935, 7.397], [-9.587, 9.607, 7.421], [-5.729, 9.562, 7.478], [-1.979, 5.81, 7.544], [-5.788, 5.755, 7.555], [1.968, 3.862, 8.727], [-9.56, 7.674, 8.758], [-2.027, 3.808, 8.797], [-5.781, 7.683, 8.925], [-2.009, 7.718, 9.002], [-0.01, 3.841, 9.962], [-11.478, 7.708, 10.06], [-7.743, 7.912, 10.232], [-3.886, 3.672, 10.294], [-3.938, 7.739, 10.398], [0.29, 1.962, 11.192], [0.137, 5.526, 11.495], [-3.676, 4.759, 11.484], [-7.428, 9.799, 11.554], [-7.708, 6.946, 11.55], [-8.212, 5.496, 12.044], [-1.644, 1.959, 12.39], [-3.876, 6.207, 12.207], [-5.997, 9.448, 12.265], [-0.746, 5.354, 12.93], [-8.382, 10.001, 12.963], [1.526, 1.884, 13.108], [-5.223, 6.397, 13.092], [-1.766, 3.041, 13.558], [-10.171, 8.021, 13.501], [-7.538, 5.105, 13.436], [-1.958, 6.337, 13.598], [-5.107, 3.916, 13.745], [0.882, 2.907, 14.136], [-5.983, 5.455, 14.63], [-0.601, 4.057, 14.741], [-7.179, 10.686, 14.795], [-2.004, 5.488, 15.05], [3.213, 4.173, 15.449], [-6.981, 6.704, 15.498], [-7.784, 9.184, 15.56], [-4.535, 5.927, 15.635], [0.651, 4.986, 15.641], [-9.625, 7.105, 15.85], [-2.76, 7.993, 15.761], [-1.097, 2.906, 16.014], [-8.016, 7.625, 16.772], [-3.045, 6.392, 16.748], [-1.662, 1.296, 16.83], [-8.304, 6.116, 17.831], [-3.334, 4.79, 17.639], [1.7, 3.514, 17.624], [-9.084, 8.682, 17.9], [-4.044, 7.338, 17.928], [-2.724, 2.25, 17.982], [-6.503, 8.193, 17.665], [-1.448, 6.743, 17.668], [-0.123, 1.504, 17.88], [-5.115, 8.545, 18.891], [-3.886, 3.416, 18.847], [1.348, 2.114, 18.861], [-5.754, 7.115, 19.926], [-0.524, 5.846, 19.962], [-10.57, 8.433, 20.1], [-6.198, 9.714, 19.874], [-5.012, 4.564, 19.793], [0.182, 3.262, 19.818], [-7.567, 5.07, 20.09], [-2.443, 3.928, 19.948], [-8.73, 10.412, 19.89], [-6.034, 5.597, 21.018], [-0.888, 4.287, 20.948], [-7.245, 10.731, 21.039], [-2.48, 7.94, 22.131], [-1.321, 2.788, 21.994], [-7.755, 9.199, 22.013], [-7.055, 6.621, 22.236], [-1.893, 5.356, 22.106], [3.192, 4.069, 22.122], [-4.466, 6.057, 21.924], [0.606, 4.688, 22.028], [-9.634, 7.205, 22.21]]}}], "notes_on_the_results": {"notes": ["the chemical potentials given are in the middle of the range that the two crystals allow; the search could add or remove atoms at those, as if from a reservoir, and the interface energy includes what that gained; had the two crystals been their only source, with pure elements left over, the same cells would give about −1.7 J/m², or less if those elements reacted in turn", "in its cell the two crystals have mixed, so the interface isn't abrupt: the barrier there is that of the mixed layer found, and not of the contact's own crystal and face, and the interface energy includes the heat of that reaction, as far as this thin cell and short search let it go"]}, "run_times": ["structure search with the learned potential PET-MAD, 4 runs (132 to 183 atoms): 786 to 904 s each on 16 vCPUs (AMD EPYC, Intel Xeon).", "r²SCAN relaxation in our DFT code (183 atoms): 519 s on 16 vCPUs (Intel Xeon).", "r²SCAN single point in our DFT code (183 atoms): 484 s on 16 vCPUs (AMD EPYC)."]}